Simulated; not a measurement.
{"formula": "Ti3NbNi12", "space_group": "P4/mmm", "property": "Bader charges", "method": {"name": "r²SCAN, with Bader's analysis of the density", "program": "our DFT code", "known_error": "In our tests on over 100 crystals, our DFT code's and VASP's mean charges of an element differed by 0.01 e in the median, and by about 0.3 e at most, in perchlorates, where our DFT code's match a calculation with all the electrons."}, "notes": ["Sites are numbered by element in the order of the structure's list, and are given only where an element's atoms differ by 0.05 e or more.", "A Bader charge is not an oxidation state: in a salt it's usually smaller, and in an alloy it also counts how the atoms share the space.", "Our own script averages the atoms' charges, and gives any maximum of the density on a bond between two like atoms of a non-metal or metalloid to those atoms.", "Electrons between the atoms, as in an electride, count as an atom's unless the density has a maximum there."], "values": {"mean_charges_e": {"Ti": 1.47, "Nb": 1.24, "Ni": -0.47}, "charges_of_unlike_sites_e": {"Ni1": -0.48, "Ni2": -0.44, "Ni3": -0.48, "Ni4": -0.5, "Ni5": -0.44}, "mean_basin_volumes_Å3": {"Ti": 8.8, "Nb": 12.2, "Ni": 12.2}}, "structure": {"cell": {"a": 3.592, "c": 14.371}, "sites": [["Ti", "1a", 0, 0, 0], ["Ti", "2g", 0, 0, 0.246], ["Nb", "1b", 0, 0, 0.5], ["Ni", "1c", 0.5, 0.5, 0], ["Ni", "1d", 0.5, 0.5, 0.5], ["Ni", "2h", 0.5, 0.5, 0.2481], ["Ni", "4i", 0, 0.5, 0.1236], ["Ni", "4i", 0, 0.5, 0.3718]], "relaxed_in": "r²SCAN", "starting_structure": "a calculated one from the Alexandria database"}, "ground_state": {"method": "r²SCAN", "program": "our DFT code", "energy_above_hull_meV_per_atom": 58, "magnetic_order": "none"}, "run_times": {"this_property": ["Our DFT code, r²SCAN single point with Bader charges (16 atoms, 1,176 k-points): 66 s on 16 vCPUs (Intel Xeon)."]}}